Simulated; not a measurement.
{"formula": "Cs2NiAuO4", "space_group": "Fdd2", "property": "magnetic ordering temperature, exchange couplings and magnons", "method": {"name": "r²SCAN+U+rVV10 (U = 2.4 eV on Ni) fit to collinear orders' energies, with a classical Monte Carlo", "program": "The DFT code and UppASD 6.0.2", "known_error": "On oxides and fluorides with a U it was mostly too low, and came within a quarter of the measured ordering temperature for 7 of 9 in our first test but only 1 of 11 in a second, where it gave 0.1 to 2 times the measured one, and it was far too high for a ferromagnetic iodide."}, "notes": ["The couplings are from the energies of collinear orders, with the relaxed crystal held. 13 runs were made, in cells of up to 64 atoms. The k-meshes have 6 to 12 points.", "The Curie–Weiss temperature is much rougher than an ordering temperature, and can have the wrong sign where couplings compete.", "A coupling's neighbours are the number of such pairs that an atom of its first site has, on average.", "With the same couplings, quantum spins S would have mean-field and Curie–Weiss temperatures (S + 1)/S times as large as these classical ones.", "With a U the couplings and magnons may still be too strong. Classical spins order too low, which can hide that in the temperature.", "The values leave out spin–orbit coupling.", "The remaining notes are on the crystal's structure and ground state.", "In our tests on oxides, the gap in r²SCAN with a U missed measured ones by 0.5 eV on average, and was about as often too wide as too narrow.", "r²SCAN+U+rVV10 can choose the wrong magnetic order, or give one to a crystal that really has none.", "With a U, an order of the d orbitals can distort a crystal far more than it really does."], "caution": "Some of these results are doubtful; see the notes after them.", "structure": {"cell": {"a": 5.703, "b": 13.971, "c": 19.517}, "sites": [["Cs", "8a", 0, 0, 0], ["Cs", "8a", 0, 0, 0.3326], ["Ni", "8a", 0, 0, 0.1656], ["Au", "8a", 0, 0, 0.6665], ["O", "16b", 0.0178, 0.342, 0.4137], ["O", "16b", 0.0246, 0.1619, 0.4188]], "relaxed_in": "r²SCAN+U+rVV10 (U = 2.4 eV on Ni)", "starting_structure": "a calculated one from the Alexandria database"}, "values": {"neel_temperature_K": null, "mean_field_temperature_K": 10, "curie_weiss_temperature_K": -11, "model_keeps_the_order": true, "magnon_bandwidth_meV": 5.4, "fastest_magnon_speed_km_per_s": 4.4, "mean_spins_with_what_they_induce_μB": {"Ni": 1.0}, "chief_couplings": [{"pair": "Ni–Ni", "distance_Å": 5.7, "neighbours": 1, "spins": "opposed", "J_meV": -1.35}, {"pair": "Ni–Ni", "distance_Å": 5.7, "neighbours": 1, "spins": "opposed", "J_meV": -1.32}, {"pair": "Ni–Ni", "distance_Å": 6.17, "neighbours": 1, "spins": "opposed", "J_meV": -0.03}, {"pair": "Ni–Ni", "distance_Å": 7.37, "neighbours": 1, "spins": "parallel", "J_meV": -0.03}]}, "ground_state": {"method": "r²SCAN+U+rVV10", "program": "dft", "energy_above_hull_meV_per_atom": 109, "magnetic_order": "antiferromagnetic"}, "notes_on_the_results": {"notes": ["They are fitted to E = −Σ J e·e over pairs of unit vectors, so a positive J favours parallel spins. There are 7 couplings, out to 7.4 Å, which take in those of longer bonds. Of the couplings, 3 are too small to tell from none, and taken as none. The fit has no separate term for 3 bonds within that reach, the shortest at 7.37 Å, so their couplings are either missing or taken in by others. The fit misses the energies by 0.01 meV per spin, where those energies span 2.7 meV per spin.", "All of one atom's couplings add up to: Ni +2.67 meV. In such a sum each counts as positive where it favours this order. In the model, parallel spins lie 2.7 meV per spin above this order, with the structure held.", "In the model this order is stable against every small turn, so no spiral, canting or other order lies lower.", "In a classical Monte Carlo (UppASD) it orders at 0.39 K, against 10 K in mean field. Its couplings of over a twentieth of the strongest join the spins only into chains. The Monte Carlo's figure then rests on what little holds the order together, and on the shape of the sample that was simulated, so it isn't given as a value. Whether and where the real crystal orders would also depend on quantum fluctuations and on the anisotropy, which is left out.", "The magnons are from linear spin-wave theory without anisotropy. The long waves' speed in the slowest direction couldn't be settled.", "The remaining notes are on the crystal's structure and ground state.", "The crystal's structure is within 0.1 Å of space group Fddd.", "The crystal's relaxation began in space group Fddd with 16 atoms in the primitive cell, and didn't keep that symmetry."]}, "run_times": {"this_property": ["r²SCAN+U+rVV10 single point, 13 runs (spin-polarised): from 27 s to 85 s (both of those: 32 atoms, 12 k-points) on 16 vCPUs, summing to 13 min.", "UppASD, classical Heisenberg Monte Carlo temperature scan with the model's ground state and spin waves (4 spins and 8 couplings per cell, supercells of some thousands of spins): 21 s on 16 vCPUs (AMD EPYC).", "Together these used 3.5 vCPU-hours."]}}